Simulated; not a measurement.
{"series": "Core levels of the products of the adsorption of AlMe2(OiPr) on β-Si₃N₄(0001)", "what_changes": "how the surface is ended", "about": "These values are gathered from the members' own records, and the series may have further members that aren't given here. A pair of members is compared in the methods that have both. The methods disagree on it if two put it in opposite orders, each by more than any stated margin, and it's otherwise too close to tell if one is within that margin. Signs are counted likewise. A percentage is null where the mean size is within the margin. Agreement between methods doesn't show that they're right.", "quantities": [{"quantity": "Al 2p3/2 binding energy from the clean face's vacuum level, in eV", "methods_and_checks": ["Plane-wave PAW DFT in VASP 6.6.1, as the difference of total energies with and without a core hole, corrected on a surface for the hole's periodic images. Each functional takes the same structure, which r²SCAN+rVV10 in our DFT code relaxed, mostly from a learned potential's proposal. Each element's binding energies are tied to one measured line, so the functionals' agreement on their size shows little, and it's their changes between members that test them. The runs have a frozen core, and on our test molecules r²SCAN's 2p shifts of Al, Si, P and S were on average 6 to 7% larger than all-electron PySCF's, by up to 0.6 eV, and some metals' were off by as large a share or more. A small shift whose initial- and final-state parts nearly cancel can be off by a larger one. A member with unlike atoms of an element gives the sort that its note names. Unless the quantity names an element, that atom can be of another element from one member to the next, as the one that binds comes first. Outside metals each face has its own zero, its vacuum level, so a change of binding energy between faces includes that of their potentials, and spectra wouldn't show it as it stands. Members can differ in their site and coverage, and their own records have the known errors."], "members": [{"member": "bare β-Si₃N₄(0001)", "note": "2p3/2 of Al, bonded to 3 N of the surface; its own record has a doubt; its sort is unchecked against measurements", "r²SCAN": 80.4, "HSE06": 80.37, "PBEsol": 80.21}, {"member": "β-Si₃N₄(0001) with 6.0 F and 6.0 NH per nm²", "note": "2p3/2 of Al in C4H10AlO, bonded to O and C, and to 2 F of the surface; its sort is unchecked against measurements", "r²SCAN": 79.38, "HSE06": 79.37, "PBEsol": 79.21}], "agreement": {"margin": 0.1, "all methods": {"on_each_member's_sign": {"agree": 2, "disagree": 0}, "on_each_pair's_order": {"agree": 1, "disagree": 0}}, "HSE06 against r²SCAN": {"on_each_member's_sign": {"agree": 2, "disagree": 0}, "on_each_pair's_order": {"agree": 1, "disagree": 0}, "mean_difference": -0.02, "mean_absolute_difference_as_percent_of_the_mean_size": 0.0, "mean_absolute_difference_in_changes_between_members_as_percent_of_their_mean_size": 2.0}, "PBEsol against r²SCAN": {"on_each_member's_sign": {"agree": 2, "disagree": 0}, "on_each_pair's_order": {"agree": 1, "disagree": 0}, "mean_difference": -0.18, "mean_absolute_difference_as_percent_of_the_mean_size": 0.2, "mean_absolute_difference_in_changes_between_members_as_percent_of_their_mean_size": 2.0}}}, {"quantity": "shift from free AlMe2(OiPr)'s Al bonded to O and 2 C, in eV", "methods_and_checks": ["Plane-wave PAW DFT in VASP 6.6.1, as the difference of total energies with and without a core hole, corrected on a surface for the hole's periodic images. Each functional takes the same structure, which r²SCAN+rVV10 in our DFT code relaxed, mostly from a learned potential's proposal. Each element's binding energies are tied to one measured line, so the functionals' agreement on their size shows little, and it's their changes between members that test them. The runs have a frozen core, and on our test molecules r²SCAN's 2p shifts of Al, Si, P and S were on average 6 to 7% larger than all-electron PySCF's, by up to 0.6 eV, and some metals' were off by as large a share or more. A small shift whose initial- and final-state parts nearly cancel can be off by a larger one. A member with unlike atoms of an element gives the sort that its note names. Unless the quantity names an element, that atom can be of another element from one member to the next, as the one that binds comes first. Outside metals each face has its own zero, its vacuum level, so a change of binding energy between faces includes that of their potentials, and spectra wouldn't show it as it stands. Members can differ in their site and coverage, and their own records have the known errors."], "members": [{"member": "bare β-Si₃N₄(0001)", "note": "2p3/2 of Al, bonded to 3 N of the surface; counted from free AlMe2(OiPr)'s Al bonded to O and 2 C; its own record has a doubt; its sort is unchecked against measurements", "r²SCAN": 0.96, "HSE06": 0.94, "PBEsol": 0.84}, {"member": "β-Si₃N₄(0001) with 6.0 F and 6.0 NH per nm²", "note": "2p3/2 of Al in C4H10AlO, bonded to O and C, and to 2 F of the surface; counted from free AlMe2(OiPr)'s Al bonded to O and 2 C; its sort is unchecked against measurements", "r²SCAN": -0.06, "HSE06": -0.06, "PBEsol": -0.16}], "agreement": {"margin": 0.1, "all methods": {"on_each_member's_sign": {"agree": 1, "disagree": 0, "too_close_to_tell": 1}, "on_each_pair's_order": {"agree": 1, "disagree": 0}}, "HSE06 against r²SCAN": {"on_each_member's_sign": {"agree": 1, "disagree": 0, "too_close_to_tell": 1}, "on_each_pair's_order": {"agree": 1, "disagree": 0}, "mean_difference": -0.01, "mean_absolute_difference_as_percent_of_the_mean_size": 2.0, "mean_absolute_difference_in_changes_between_members_as_percent_of_their_mean_size": 2.0}, "PBEsol against r²SCAN": {"on_each_member's_sign": {"agree": 1, "disagree": 0, "too_close_to_tell": 1}, "on_each_pair's_order": {"agree": 1, "disagree": 0}, "mean_difference": -0.11, "mean_absolute_difference_as_percent_of_the_mean_size": 21.6, "mean_absolute_difference_in_changes_between_members_as_percent_of_their_mean_size": 2.0}}}, {"quantity": "O 1s binding energy from the clean face's vacuum level, in eV", "methods_and_checks": ["Plane-wave PAW DFT in VASP 6.6.1, as the difference of total energies with and without a core hole, corrected on a surface for the hole's periodic images. Each functional takes the same structure, which r²SCAN+rVV10 in our DFT code relaxed, mostly from a learned potential's proposal. Each element's binding energies are tied to one measured line, so the functionals' agreement on their size shows little, and it's their changes between members that test them. The runs have a frozen core, and on our test molecules r²SCAN's 2p shifts of Al, Si, P and S were on average 6 to 7% larger than all-electron PySCF's, by up to 0.6 eV, and some metals' were off by as large a share or more. A small shift whose initial- and final-state parts nearly cancel can be off by a larger one. A member with unlike atoms of an element gives the sort that its note names. Unless the quantity names an element, that atom can be of another element from one member to the next, as the one that binds comes first. Outside metals each face has its own zero, its vacuum level, so a change of binding energy between faces includes that of their potentials, and spectra wouldn't show it as it stands. Members can differ in their site and coverage, and their own records have the known errors."], "members": [{"member": "bare β-Si₃N₄(0001)", "note": "1s of O in C3H7O, bonded to C, and to Si of the surface; its own record has a doubt; its sort is unchecked against measurements", "r²SCAN": 537.44, "HSE06": 537.38, "PBEsol": 537.55}, {"member": "β-Si₃N₄(0001) with 6.0 F and 6.0 NH per nm²", "note": "1s of O in C4H10AlO, bonded to C and Al; its sort is unchecked against measurements", "r²SCAN": 536.05, "HSE06": 536.02, "PBEsol": 536.14}], "agreement": {"margin": 0.1, "all methods": {"on_each_member's_sign": {"agree": 2, "disagree": 0}, "on_each_pair's_order": {"agree": 1, "disagree": 0}}, "HSE06 against r²SCAN": {"on_each_member's_sign": {"agree": 2, "disagree": 0}, "on_each_pair's_order": {"agree": 1, "disagree": 0}, "mean_difference": -0.045, "mean_absolute_difference_as_percent_of_the_mean_size": 0.0, "mean_absolute_difference_in_changes_between_members_as_percent_of_their_mean_size": 2.2}, "PBEsol against r²SCAN": {"on_each_member's_sign": {"agree": 2, "disagree": 0}, "on_each_pair's_order": {"agree": 1, "disagree": 0}, "mean_difference": 0.1, "mean_absolute_difference_as_percent_of_the_mean_size": 0.0, "mean_absolute_difference_in_changes_between_members_as_percent_of_their_mean_size": 1.4}}}, {"quantity": "shift from free AlMe2(OiPr)'s O bonded to C and Al, in eV", "methods_and_checks": ["Plane-wave PAW DFT in VASP 6.6.1, as the difference of total energies with and without a core hole, corrected on a surface for the hole's periodic images. Each functional takes the same structure, which r²SCAN+rVV10 in our DFT code relaxed, mostly from a learned potential's proposal. Each element's binding energies are tied to one measured line, so the functionals' agreement on their size shows little, and it's their changes between members that test them. The runs have a frozen core, and on our test molecules r²SCAN's 2p shifts of Al, Si, P and S were on average 6 to 7% larger than all-electron PySCF's, by up to 0.6 eV, and some metals' were off by as large a share or more. A small shift whose initial- and final-state parts nearly cancel can be off by a larger one. A member with unlike atoms of an element gives the sort that its note names. Unless the quantity names an element, that atom can be of another element from one member to the next, as the one that binds comes first. Outside metals each face has its own zero, its vacuum level, so a change of binding energy between faces includes that of their potentials, and spectra wouldn't show it as it stands. Members can differ in their site and coverage, and their own records have the known errors."], "members": [{"member": "bare β-Si₃N₄(0001)", "note": "1s of O in C3H7O, bonded to C, and to Si of the surface; counted from free AlMe2(OiPr)'s O bonded to C and Al; its own record has a doubt; its sort is unchecked against measurements", "r²SCAN": 0.64, "HSE06": 0.63, "PBEsol": 0.63}, {"member": "β-Si₃N₄(0001) with 6.0 F and 6.0 NH per nm²", "note": "1s of O in C4H10AlO, bonded to C and Al; counted from free AlMe2(OiPr)'s O bonded to C and Al; its sort is unchecked against measurements", "r²SCAN": -0.75, "HSE06": -0.73, "PBEsol": -0.78}], "agreement": {"margin": 0.1, "all methods": {"on_each_member's_sign": {"agree": 2, "disagree": 0}, "on_each_pair's_order": {"agree": 1, "disagree": 0}}, "HSE06 against r²SCAN": {"on_each_member's_sign": {"agree": 2, "disagree": 0}, "on_each_pair's_order": {"agree": 1, "disagree": 0}, "mean_difference": 0.005, "mean_absolute_difference_as_percent_of_the_mean_size": 2.2, "mean_absolute_difference_in_changes_between_members_as_percent_of_their_mean_size": 2.2}, "PBEsol against r²SCAN": {"on_each_member's_sign": {"agree": 2, "disagree": 0}, "on_each_pair's_order": {"agree": 1, "disagree": 0}, "mean_difference": -0.02, "mean_absolute_difference_as_percent_of_the_mean_size": 2.9, "mean_absolute_difference_in_changes_between_members_as_percent_of_their_mean_size": 1.4}}}, {"quantity": "C 1s binding energy from the clean face's vacuum level, in eV", "methods_and_checks": ["Plane-wave PAW DFT in VASP 6.6.1, as the difference of total energies with and without a core hole, corrected on a surface for the hole's periodic images. Each functional takes the same structure, which r²SCAN+rVV10 in our DFT code relaxed, mostly from a learned potential's proposal. Each element's binding energies are tied to one measured line, so the functionals' agreement on their size shows little, and it's their changes between members that test them. The runs have a frozen core, and on our test molecules r²SCAN's 2p shifts of Al, Si, P and S were on average 6 to 7% larger than all-electron PySCF's, by up to 0.6 eV, and some metals' were off by as large a share or more. A small shift whose initial- and final-state parts nearly cancel can be off by a larger one. A member with unlike atoms of an element gives the sort that its note names. Unless the quantity names an element, that atom can be of another element from one member to the next, as the one that binds comes first. Outside metals each face has its own zero, its vacuum level, so a change of binding energy between faces includes that of their potentials, and spectra wouldn't show it as it stands. Members can differ in their site and coverage, and their own records have the known errors."], "members": [{"member": "bare β-Si₃N₄(0001)", "note": "1s of C in CH3, bonded to 3 H, and to Si of the surface; its own record has a doubt; its sort is unchecked against measurements", "r²SCAN": 289.5, "HSE06": 289.51, "PBEsol": 289.56}, {"member": "β-Si₃N₄(0001) with 6.0 F and 6.0 NH per nm²", "note": "1s of C in CH3, bonded to 3 H, and to Si of the surface; its sort is unchecked against measurements", "r²SCAN": 289.19, "HSE06": 289.24, "PBEsol": 289.22}], "agreement": {"margin": 0.1, "all methods": {"on_each_member's_sign": {"agree": 2, "disagree": 0}, "on_each_pair's_order": {"agree": 1, "disagree": 0}}, "HSE06 against r²SCAN": {"on_each_member's_sign": {"agree": 2, "disagree": 0}, "on_each_pair's_order": {"agree": 1, "disagree": 0}, "mean_difference": 0.03, "mean_absolute_difference_as_percent_of_the_mean_size": 0.0, "mean_absolute_difference_in_changes_between_members_as_percent_of_their_mean_size": 12.9}, "PBEsol against r²SCAN": {"on_each_member's_sign": {"agree": 2, "disagree": 0}, "on_each_pair's_order": {"agree": 1, "disagree": 0}, "mean_difference": 0.045, "mean_absolute_difference_as_percent_of_the_mean_size": 0.0, "mean_absolute_difference_in_changes_between_members_as_percent_of_their_mean_size": 9.7}}}, {"quantity": "shift from free AlMe2(OiPr)'s C bonded to 3 H and Al, in eV", "methods_and_checks": ["Plane-wave PAW DFT in VASP 6.6.1, as the difference of total energies with and without a core hole, corrected on a surface for the hole's periodic images. Each functional takes the same structure, which r²SCAN+rVV10 in our DFT code relaxed, mostly from a learned potential's proposal. Each element's binding energies are tied to one measured line, so the functionals' agreement on their size shows little, and it's their changes between members that test them. The runs have a frozen core, and on our test molecules r²SCAN's 2p shifts of Al, Si, P and S were on average 6 to 7% larger than all-electron PySCF's, by up to 0.6 eV, and some metals' were off by as large a share or more. A small shift whose initial- and final-state parts nearly cancel can be off by a larger one. A member with unlike atoms of an element gives the sort that its note names. Unless the quantity names an element, that atom can be of another element from one member to the next, as the one that binds comes first. Outside metals each face has its own zero, its vacuum level, so a change of binding energy between faces includes that of their potentials, and spectra wouldn't show it as it stands. Members can differ in their site and coverage, and their own records have the known errors."], "members": [{"member": "bare β-Si₃N₄(0001)", "note": "1s of C in CH3, bonded to 3 H, and to Si of the surface; counted from free AlMe2(OiPr)'s C bonded to 3 H and Al; its own record has a doubt; its sort is unchecked against measurements", "r²SCAN": -0.08, "HSE06": -0.11, "PBEsol": -0.12}, {"member": "β-Si₃N₄(0001) with 6.0 F and 6.0 NH per nm²", "note": "1s of C in CH3, bonded to 3 H, and to Si of the surface; counted from free AlMe2(OiPr)'s C bonded to 3 H and Al; its sort is unchecked against measurements", "r²SCAN": -0.38, "HSE06": -0.38, "PBEsol": -0.46}], "agreement": {"margin": 0.1, "all methods": {"on_each_member's_sign": {"agree": 1, "disagree": 0, "too_close_to_tell": 1}, "on_each_pair's_order": {"agree": 1, "disagree": 0}}, "HSE06 against r²SCAN": {"on_each_member's_sign": {"agree": 1, "disagree": 0, "too_close_to_tell": 1}, "on_each_pair's_order": {"agree": 1, "disagree": 0}, "mean_difference": -0.015, "mean_absolute_difference_as_percent_of_the_mean_size": 6.5, "mean_absolute_difference_in_changes_between_members_as_percent_of_their_mean_size": 10.0}, "PBEsol against r²SCAN": {"on_each_member's_sign": {"agree": 1, "disagree": 0, "too_close_to_tell": 1}, "on_each_pair's_order": {"agree": 1, "disagree": 0}, "mean_difference": -0.06, "mean_absolute_difference_as_percent_of_the_mean_size": 26.1, "mean_absolute_difference_in_changes_between_members_as_percent_of_their_mean_size": 13.3}}}, {"quantity": "shift from free AlMe2(OiPr)'s C bonded to H, O and 2 C, in eV", "methods_and_checks": ["Plane-wave PAW DFT in VASP 6.6.1, as the difference of total energies with and without a core hole, corrected on a surface for the hole's periodic images. Each functional takes the same structure, which r²SCAN+rVV10 in our DFT code relaxed, mostly from a learned potential's proposal. Each element's binding energies are tied to one measured line, so the functionals' agreement on their size shows little, and it's their changes between members that test them. The runs have a frozen core, and on our test molecules r²SCAN's 2p shifts of Al, Si, P and S were on average 6 to 7% larger than all-electron PySCF's, by up to 0.6 eV, and some metals' were off by as large a share or more. A small shift whose initial- and final-state parts nearly cancel can be off by a larger one. A member with unlike atoms of an element gives the sort that its note names. Unless the quantity names an element, that atom can be of another element from one member to the next, as the one that binds comes first. Outside metals each face has its own zero, its vacuum level, so a change of binding energy between faces includes that of their potentials, and spectra wouldn't show it as it stands. Members can differ in their site and coverage, and their own records have the known errors."], "members": [{"member": "bare β-Si₃N₄(0001)", "note": "1s of C in C3H7O, bonded to H, O and 2 C; counted from free AlMe2(OiPr)'s C bonded to H, O and 2 C; its own record has a doubt; its sort is unchecked against measurements", "r²SCAN": 0.32, "HSE06": 0.32, "PBEsol": 0.29}, {"member": "β-Si₃N₄(0001) with 6.0 F and 6.0 NH per nm²", "note": "1s of C in C4H10AlO, bonded to H, O and 2 C; counted from free AlMe2(OiPr)'s C bonded to H, O and 2 C; its sort is unchecked against measurements", "r²SCAN": -0.62, "HSE06": -0.61, "PBEsol": -0.64}], "agreement": {"margin": 0.1, "all methods": {"on_each_member's_sign": {"agree": 2, "disagree": 0}, "on_each_pair's_order": {"agree": 1, "disagree": 0}}, "HSE06 against r²SCAN": {"on_each_member's_sign": {"agree": 2, "disagree": 0}, "on_each_pair's_order": {"agree": 1, "disagree": 0}, "mean_difference": 0.005, "mean_absolute_difference_as_percent_of_the_mean_size": 1.1, "mean_absolute_difference_in_changes_between_members_as_percent_of_their_mean_size": 1.1}, "PBEsol against r²SCAN": {"on_each_member's_sign": {"agree": 2, "disagree": 0}, "on_each_pair's_order": {"agree": 1, "disagree": 0}, "mean_difference": -0.025, "mean_absolute_difference_as_percent_of_the_mean_size": 5.3, "mean_absolute_difference_in_changes_between_members_as_percent_of_their_mean_size": 1.1}}}, {"quantity": "shift from free AlMe2(OiPr)'s C bonded to 3 H and C, in eV", "methods_and_checks": ["Plane-wave PAW DFT in VASP 6.6.1, as the difference of total energies with and without a core hole, corrected on a surface for the hole's periodic images. Each functional takes the same structure, which r²SCAN+rVV10 in our DFT code relaxed, mostly from a learned potential's proposal. Each element's binding energies are tied to one measured line, so the functionals' agreement on their size shows little, and it's their changes between members that test them. The runs have a frozen core, and on our test molecules r²SCAN's 2p shifts of Al, Si, P and S were on average 6 to 7% larger than all-electron PySCF's, by up to 0.6 eV, and some metals' were off by as large a share or more. A small shift whose initial- and final-state parts nearly cancel can be off by a larger one. A member with unlike atoms of an element gives the sort that its note names. Unless the quantity names an element, that atom can be of another element from one member to the next, as the one that binds comes first. Outside metals each face has its own zero, its vacuum level, so a change of binding energy between faces includes that of their potentials, and spectra wouldn't show it as it stands. Members can differ in their site and coverage, and their own records have the known errors."], "members": [{"member": "bare β-Si₃N₄(0001)", "note": "1s of C in C3H7O, bonded to 3 H and C; counted from free AlMe2(OiPr)'s C bonded to 3 H and C; its own record has a doubt; its sort is unchecked against measurements", "r²SCAN": -0.45, "HSE06": -0.47, "PBEsol": -0.47}, {"member": "β-Si₃N₄(0001) with 6.0 F and 6.0 NH per nm²", "note": "1s of C in C4H10AlO, bonded to 3 H and C; counted from free AlMe2(OiPr)'s C bonded to 3 H and C; its sort is unchecked against measurements", "r²SCAN": -0.84, "HSE06": -0.83, "PBEsol": -0.86}], "agreement": {"margin": 0.1, "all methods": {"on_each_member's_sign": {"agree": 2, "disagree": 0}, "on_each_pair's_order": {"agree": 1, "disagree": 0}}, "HSE06 against r²SCAN": {"on_each_member's_sign": {"agree": 2, "disagree": 0}, "on_each_pair's_order": {"agree": 1, "disagree": 0}, "mean_difference": -0.005, "mean_absolute_difference_as_percent_of_the_mean_size": 2.3, "mean_absolute_difference_in_changes_between_members_as_percent_of_their_mean_size": 7.7}, "PBEsol against r²SCAN": {"on_each_member's_sign": {"agree": 2, "disagree": 0}, "on_each_pair's_order": {"agree": 1, "disagree": 0}, "mean_difference": -0.02, "mean_absolute_difference_as_percent_of_the_mean_size": 3.1, "mean_absolute_difference_in_changes_between_members_as_percent_of_their_mean_size": 0.0}}}, {"quantity": "shift from the substrate's own line, of a surface atom that the species has changed, in eV", "methods_and_checks": ["Plane-wave PAW DFT in VASP 6.6.1, as the difference of total energies with and without a core hole, corrected on a surface for the hole's periodic images. Each functional takes the same structure, which r²SCAN+rVV10 in our DFT code relaxed, mostly from a learned potential's proposal. Each element's binding energies are tied to one measured line, so the functionals' agreement on their size shows little, and it's their changes between members that test them. The runs have a frozen core, and on our test molecules r²SCAN's 2p shifts of Al, Si, P and S were on average 6 to 7% larger than all-electron PySCF's, by up to 0.6 eV, and some metals' were off by as large a share or more. A small shift whose initial- and final-state parts nearly cancel can be off by a larger one. A member with unlike atoms of an element gives the sort that its note names. Unless the quantity names an element, that atom can be of another element from one member to the next, as the one that binds comes first. Outside metals each face has its own zero, its vacuum level, so a change of binding energy between faces includes that of their potentials, and spectra wouldn't show it as it stands. Members can differ in their site and coverage, and their own records have the known errors."], "members": [{"member": "bare β-Si₃N₄(0001)", "note": "2p3/2 of surface Si bonded to 3 N, and to O of the species; its own record has a doubt; its sort is unchecked against measurements", "r²SCAN": 0.74, "HSE06": 0.77, "PBEsol": 0.71}, {"member": "β-Si₃N₄(0001) with 6.0 F and 6.0 NH per nm²", "note": "2p3/2 of surface Si bonded to 3 N, and to C of the species; its sort is unchecked against measurements", "r²SCAN": -0.32, "HSE06": -0.34, "PBEsol": -0.28}], "agreement": {"margin": 0.1, "all methods": {"on_each_member's_sign": {"agree": 2, "disagree": 0}, "on_each_pair's_order": {"agree": 1, "disagree": 0}}, "HSE06 against r²SCAN": {"on_each_member's_sign": {"agree": 2, "disagree": 0}, "on_each_pair's_order": {"agree": 1, "disagree": 0}, "mean_difference": 0.005, "mean_absolute_difference_as_percent_of_the_mean_size": 4.7, "mean_absolute_difference_in_changes_between_members_as_percent_of_their_mean_size": 4.7}, "PBEsol against r²SCAN": {"on_each_member's_sign": {"agree": 2, "disagree": 0}, "on_each_pair's_order": {"agree": 1, "disagree": 0}, "mean_difference": 0.005, "mean_absolute_difference_as_percent_of_the_mean_size": 6.6, "mean_absolute_difference_in_changes_between_members_as_percent_of_their_mean_size": 6.6}}}]}